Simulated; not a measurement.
{"formula": "AgGeTeSe", "space_group": "P4mm", "property": "optical response and colour of a metal", "method": {"name": "r²SCAN+rVV10", "program": "dft", "known_error": "In our tests on 21 metals, its reflectance near 633 nm missed the measured one by 4 percentage points in the median, but by 19 to 28 in copper, TiN and AuAl₂, and in an earlier test by 38 in VN."}, "notes": ["The spectrum is that of independent particles, without local fields or spin–orbit coupling. The free electrons' damping isn't calculated, but taken as 0.1 eV. The transitions between bands are smeared by 0.1 eV, and their lifetimes, which would smooth peaks and dips, are left out.", "A reflectance is a flat surface's at normal incidence, and the colour is that of its mirror reflection in daylight. They and ε are means over polarisations. The film is free-standing and has that mean ε, and the sunlight is AM1.5G. The sphere is far smaller than the wavelength, and a value for a range is a mean over photon energy. The dip is the lowest clear local minimum from 390 to 750 nm, and its place is only rough.", "r²SCAN+rVV10 puts the filled d bands of Ag too high, so any transitions from them begin too low, in a true metal by some tenths of an eV.", "The lowest plasmon is taken as the first energy at which ε₁ rises through zero with an ε₂ under 2, or under 5 if that zero is sharp. The strongest peak of energy loss can lie far higher."], "caution": "The crystal's structure or ground state is in some doubt; see the notes after the results.", "structure": {"cell": {"a": 3.892, "c": 6.392}, "sites": [["Ag", "1a", 0, 0, 0], ["Ge", "1b", 0.5, 0.5, 0.4387], ["Te", "1a", 0, 0, 0.5523], ["Se", "1b", 0.5, 0.5, 0.0652]], "relaxed_in": "r²SCAN+rVV10", "starting_structure": "a calculated one from the Alexandria database"}, "values": {"unscreened_plasma_energy_of_free_electrons_eV": 4.98, "least_unscreened_plasma_energy_over_polarisations_eV": 0.74, "polarisation_of_plasmon_and_onset": "across c", "lowest_plasmon_eV": 1.76, "interband_onset_eV": null, "width_of_clear_window_above_plasmon_eV": 0.0, "reflectance_percent": {"450 nm": 41, "550 nm": 47, "633 nm": 29, "650 nm": 27}, "permittivity_at_633_nm": {"ε1": 7.8, "ε2": 5.7}, "dip_in_reflectance": {"wavelength_nm": 670, "reflectance_percent": 26}, "interband_ε2": {"0.5 eV": 16, "0.75 eV": 24, "1 eV": 14, "1.25 eV": 8.4, "1.5 eV": 4.4, "2 eV": 6.3, "3 eV": 8.4, "5 eV": 10}, "colour_CIELAB": {"L*": 71, "a*": -12, "b*": 2, "C*": 12}, "sunlight_absorbed_by_an_opaque_piece_percent": 50, "daylight_through_a_10_nm_film_percent": 35, "width_of_hyperbolic_range_eV": 1.33, "absorption_of_a_small_sphere_in_water_um2_per_um3": {"400 to 700 nm": 14, "700 to 1350 nm": 9.3}, "mean_interband_ε2_from_800_to_2500_nm": 14}, "ground_state": {"method": "r²SCAN+rVV10", "program": "dft", "energy_above_hull_meV_per_atom": 60, "magnetic_order": "none"}, "notes_on_the_results": {"notes": ["The free electrons' plasma energy is 4.98 eV (6.1 across c and 0.7 along c). The plasmon is given for light polarised across c, where the crystal conducts best. With the transitions between bands, the lowest plasmon lies at 1.76 eV, where that polarisation's ε₁ rises through zero and ε₂, with the free electrons' part, is 4.7. With such a loss a zero counts only if its width is under a fifth of its energy, and this one's width is 0.28 eV, which depends on the assumed damping. By axis, the lowest plasmons are: 1.76 eV across c and none under 8 eV (a zero at 0.15 eV is too damped) along c.", "Up to 8 eV, the mean ε₂ of the transitions between bands has local peaks of 24 at 0.8 eV, 16 at 2.2 eV, 12 at 4.0 eV and 10 at 5.1 eV. For light polarised across c, the ε₂ of the transitions between bands is already over 1 at 0.3 eV, the lowest energy that is looked at, so no onset is given. It is over 1 at the plasmon, so no clear window, in which it would stay under 1, opens there.", "At 633 nm, depending on the polarisation, it reflects 30% across c and 27% along c, a contrast of 3 points.", "Between 0.5 and 5 eV, a small sphere of it in water absorbs with its most prominent peak at 1.66 eV, where its cross-section for each volume is 28 μm² per μm³ and ε is −3.4 + 4.4i for the polarisation that absorbs most. By 5 eV that cross-section has risen further, to 44. The sphere's plasmon needs ε₁ near −3.5 and a small ε₂.", "From 0.3 eV, the lowest energy that is looked at, to 1.63 eV the crystal is hyperbolic: ε₁ is negative for one polarisation and positive for another, and in both larger in size than ε₂. The loss matters least at 0.37 eV, where ε is −215 + 73i across c and 16 + 2.6i along c. Its upper end is set by the negative ε₁, and just beyond it ε is −4.1 + 4.4i across c.", "The remaining notes are on the crystal's structure and ground state.", "The crystal's relaxation moved far from the starting structure.", "The crystal's relaxation began in space group Cm with 4 atoms in the primitive cell, and ended within 0.03 Å of the higher symmetry of space group P4mm."]}, "run_times": {"this_property": ["r²SCAN+rVV10 single point with independent-particle optics (4 atoms, 605 k-points, 61 bands, k·p interpolation between the k-points): 70 s on 4 vCPUs (AMD EPYC)."]}}